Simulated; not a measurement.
{"formula": "AgSbSe2F6", "space_group": "C2/c", "property": "electronic permittivity and Born charges", "method": {"name": "HSE06 perturbation theory, with the ions held, on the structure from r²SCAN", "program": "dft", "known_error": "In our tests of HSE06 on 19 crystals without moments, the electronic permittivity was typically 2% from the measured one, and at worst 35% too low."}, "notes": ["The indices and the reflectance, at normal incidence, hold well below the gap and above the vibrations, and the polarisability is by Clausius and Mossotti's relation. A single permittivity is a mean over directions, and the single index and the reflectance follow from the mean electronic permittivity. The principal indices are listed lowest first, and the birefringence is their spread.", "Tensors have x along a and y in the plane of a and b, and a Born tensor is that of the atom at its site's listed position, with a row for each direction of the field. An element's sites are numbered in the structure's order.", "The structure's stability wasn't tested in HSE06.", "The values leave out spin–orbit coupling.", "The remaining notes are on the crystal's structure and ground state.", "r²SCAN puts Cu's and Ag's filled d levels too high, so such a compound's gap is typically 1 to 2 eV too narrow, and can close."], "values": {"electronic_permittivity": 2.78, "refractive_index": 1.67, "principal_refractive_indices": [1.65, 1.658, 1.697], "birefringence": 0.047, "reflectance_below_the_gap": 0.063, "electronic_polarisability_Å3_per_formula_unit": 16.2, "electronic_permittivity_tensor": [[2.78, 0, -0.07], [0, 2.75, 0], [-0.07, 0, 2.83]], "born_charges_e": [{"site": "Ag1", "mean": 0.95, "tensor": [[0.78, 0, -0.55], [0, 0.59, 0], [-0.6, 0, 1.46]]}, {"site": "Ag2", "mean": 1.49, "tensor": [[1.44, -0.04, 0.01], [-0.02, 1.52, 0.02], [0.12, 0.01, 1.5]]}, {"site": "Sb1", "mean": 4.63, "tensor": [[5.04, 0.55, 0.47], [0.68, 4.41, 0.15], [0.21, 0.35, 4.45]]}, {"site": "Sb2", "mean": 4.59, "tensor": [[5.09, 0.58, 0.29], [0.54, 4.19, 0.21], [0.04, 0.32, 4.47]]}, {"site": "Sb3", "mean": 4.65, "tensor": [[3.98, 0, 0.03], [0, 5.74, 0], [-0.35, 0, 4.23]]}, {"site": "Se1", "mean": 0.18, "tensor": [[0.18, -0.29, 0.09], [-0.21, 0.14, 0.1], [0.09, 0.28, 0.22]]}, {"site": "Se2", "mean": 0.1, "tensor": [[0.08, -0.22, 0.11], [-0.12, 0.07, 0.05], [0.19, 0.18, 0.14]]}, {"site": "Se3", "mean": 0.15, "tensor": [[0.23, 0.01, 0.03], [0.01, 0.32, 0.03], [-0.06, 0.03, -0.09]]}, {"site": "F1", "mean": -1.07, "tensor": [[-0.66, 0, 0.11], [0, -1.8, 0], [0.22, 0, -0.76]]}, {"site": "F2", "mean": -1.16, "tensor": [[-0.69, 0, 0.15], [0, -2.01, 0], [0.26, 0, -0.78]]}, {"site": "F3", "mean": -1.01, "tensor": [[-0.69, 0, -0.11], [-0.02, -0.9, 0.05], [-0.13, 0, -1.43]]}, {"site": "F4", "mean": -1.01, "tensor": [[-1.45, -0.05, 0.08], [-0.04, -0.9, -0.01], [0.17, 0, -0.69]]}, {"site": "F5", "mean": -1.05, "tensor": [[-1.51, 0.01, 0.05], [-0.03, -0.92, -0.11], [0.03, -0.14, -0.73]]}, {"site": "F6", "mean": -1.07, "tensor": [[-1.23, -0.45, -0.34], [-0.45, -0.89, -0.28], [-0.32, -0.23, -1.09]]}, {"site": "F7", "mean": -1.0, "tensor": [[-1.13, 0.37, 0.06], [0.31, -1.14, -0.13], [0.08, -0.16, -0.73]]}, {"site": "F8", "mean": -1.02, "tensor": [[-0.97, -0.18, -0.24], [-0.15, -0.96, -0.37], [-0.13, -0.35, -1.14]]}, {"site": "F9", "mean": -1.02, "tensor": [[-0.84, -0.15, -0.04], [-0.14, -1.03, 0.37], [0, 0.37, -1.18]]}, {"site": "F10", "mean": -1.03, "tensor": [[-0.88, -0.15, 0.06], [-0.16, -0.88, 0.3], [0.08, 0.3, -1.32]]}]}, "structure": {"cell": {"a": 21.846, "b": 10.665, "c": 10.721, "beta": 118.8}, "sites": [["Ag", "4e", 0, 0.026, 0.25], ["Ag", "8f", 0.1686, 0.4756, 0.6555], ["Sb", "4c", 0.25, 0.25, 0], ["Sb", "4d", 0.25, 0.25, 0.5], ["Sb", "4e", 0, 0.4749, 0.25], ["Se", "8f", 0.0461, 0.1727, 0.6067], ["Se", "8f", 0.0673, 0.1616, 0.0873], ["Se", "8f", 0.1045, 0.0285, 0.5332], ["F", "4e", 0, 0.2974, 0.25], ["F", "4e", 0, 0.6524, 0.25], ["F", "8f", 0.0519, 0.4764, 0.4518], ["F", "8f", 0.0846, 0.474, 0.2407], ["F", "8f", 0.1653, 0.2874, 0.5024], ["F", "8f", 0.1694, 0.1514, 0.8953], ["F", "8f", 0.1931, 0.3803, 0.0102], ["F", "8f", 0.2056, 0.1182, 0.3692], ["F", "8f", 0.2251, 0.3644, 0.3469], ["F", "8f", 0.2397, 0.3202, 0.8277]], "relaxed_in": "r²SCAN", "starting_structure": "a measured one from the Crystallography Open Database"}, "ground_state": {"method": "r²SCAN", "program": "dft", "energy_above_hull_meV_per_atom": 0, "magnetic_order": "none"}, "run_times": {"this_property": ["HSE06 single point (60 atoms, 6 k-points): 2.5 min on 16 vCPUs (Intel Xeon).", "HSE06 DFPT permittivity and Born charges with their ground state (60 atoms, 6 k-points, further k-points of its own for the field's response): 19 min on 32 vCPUs (Intel Xeon).", "Together these used 11 vCPU-hours."]}}